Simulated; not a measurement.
{"formula": "Li2SrZn2Ge2", "space_group": "R-3m", "property": "Bader charges", "method": {"name": "r²SCAN, with Bader's analysis of the density", "program": "our DFT code", "known_error": "In our tests on over 100 crystals, our DFT code's and VASP's mean charges of an element differed by 0.01 e in the median, and by about 0.3 e at most, in perchlorates, where our DFT code's match a calculation with all the electrons."}, "notes": ["A Bader charge is not an oxidation state: in a salt it's usually smaller, and in an alloy it also counts how the atoms share the space.", "Our own script averages the atoms' charges, and gives any maximum of the density on a bond between two like atoms of a non-metal or metalloid to those atoms.", "Electrons between the atoms, as in an electride, count as an atom's unless the density has a maximum there."], "values": {"mean_charges_e": {"Li": 0.86, "Sr": 1.4, "Zn": -0.15, "Ge": -1.4}, "mean_basin_volumes_Å3": {"Li": 3.7, "Sr": 20.1, "Zn": 21.1, "Ge": 33.0}}, "structure": {"cell": {"a": 4.286, "c": 25.588}, "sites": [["Li", "6c", 0, 0, 0.1401], ["Sr", "3a", 0, 0, 0], ["Zn", "6c", 0, 0, 0.4293], ["Ge", "6c", 0, 0, 0.2473]], "relaxed_in": "r²SCAN", "starting_structure": "a calculated one from the Alexandria database"}, "ground_state": {"method": "r²SCAN", "program": "our DFT code", "energy_above_hull_meV_per_atom": 0, "magnetic_order": "none"}, "run_times": {"this_property": ["Our DFT code, r²SCAN single point with Bader charges (7 atoms, 722 k-points): 8 s on 4 vCPUs (AMD EPYC)."]}}